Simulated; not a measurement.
{"formula": "Ba3Cu2Zn2Sb4", "space_group": "P-3m1", "property": "electric field gradients and quadrupole couplings", "method": {"name": "r²SCAN+rVV10", "program": "dft", "known_error": "In our tests on 74 crystals, 83 quadrupole couplings of various elements lay typically 10% from the measured ones, and within 25% four times in five, though small ones can be far off."}, "notes": ["The gradients are for atoms at rest. Vzz is the tensor's principal value of largest size. A coupling is the size of eQVzz/h, for the isotope's tabulated quadrupole moment Q (Stone, IAEA, INDC(NDS)-0833, 2021). A site's number counts its element's sites in the structure's order.", "Spin–orbit coupling is left out, which can move the gradients at and beside Sb. In our tests it moved some heavy elements' by next to nothing, and Bi's in Bi₂Se₃ by over half."], "caution": "The crystal's structure or ground state is in some doubt; see the notes after the results.", "values": {"sites": {"Ba1": {"Vzz_1e21_V_per_m2": -4.01, "asymmetry": 0.0, "isotope": "137Ba", "quadrupole_coupling_size_MHz": 22.9, "highest_NQR_line_MHz": 11.4}, "Ba2": {"Vzz_1e21_V_per_m2": -2.84, "asymmetry": 0.0, "isotope": "137Ba", "quadrupole_coupling_size_MHz": 16.2, "highest_NQR_line_MHz": 8.1}, "Cu": {"Vzz_1e21_V_per_m2": 8.96, "asymmetry": 0.0, "Vzz_axis": "along c", "isotope": "63Cu", "quadrupole_coupling_size_MHz": 47.7, "highest_NQR_line_MHz": 23.8}, "Zn": {"Vzz_1e21_V_per_m2": 1.03, "asymmetry": 0.0, "isotope": "67Zn", "quadrupole_coupling_size_MHz": 3.05, "highest_NQR_line_MHz": 0.914}, "Sb1": {"Vzz_1e21_V_per_m2": -7.27, "asymmetry": 0.0, "isotope": "121Sb", "quadrupole_coupling_size_MHz": 95.5, "highest_NQR_line_MHz": 28.7}, "Sb2": {"Vzz_1e21_V_per_m2": -9.69, "asymmetry": 0.0, "isotope": "121Sb", "quadrupole_coupling_size_MHz": 127, "highest_NQR_line_MHz": 38.2}}}, "structure": {"cell": {"a": 4.566, "c": 17.454}, "sites": [["Ba", "1a", 0, 0, 0], ["Ba", "2c", 0, 0, 0.2725], ["Cu", "2d", "1/3", "2/3", 0.1371], ["Zn", "2d", "1/3", "2/3", 0.5608], ["Sb", "2d", "1/3", "2/3", 0.4011], ["Sb", "2d", "1/3", "2/3", 0.8639]], "relaxed_in": "r²SCAN+rVV10", "starting_structure": "a calculated one from the Alexandria database"}, "ground_state": {"method": "r²SCAN+rVV10", "program": "dft", "energy_above_hull_meV_per_atom": 28, "magnetic_order": "none"}, "notes_on_the_results": {"notes": ["By Löwdin's projections, Cu's d orbitals hold 9.80 electrons, and dxy + dx²−y² − (dxz + dyz)/2 − dz² is −0.02, with z along the axis of Vzz. These counts move charge from anions to cations, so they compare only between sites with like neighbours, and to about 0.03 electron. A positive imbalance makes Vzz more positive, but uneven p orbitals, which aren't counted, often outweigh it.", "At Ba1, Ba2, Zn, Sb1 and Sb2, a coarser mesh of k-points may change the gradient by up to a quarter, or by 0.04 × 10²¹ V/m² where it is small.", "The remaining notes are on the crystal's structure and ground state.", "The ground state's bands, in r²SCAN+rVV10, touch or overlap only slightly, and that functional can close a real gap."]}, "run_times": {"this_property": ["r²SCAN+rVV10 single point with electric field gradients, 2 runs (11 atoms): 14 s (363 k-points) and 19 s (784 k-points) on 16 vCPUs (AMD EPYC).", "r²SCAN+rVV10 single point (11 atoms, 363 k-points): 17 s on 16 vCPUs (AMD EPYC).", "Together these used 13 vCPU-minutes."]}}